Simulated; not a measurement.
{"subject": "Diffusion of Ru in place of Cu, with one Cu vacancy, along the Σ5 (310)[001] symmetric tilt boundary of CuAl2 (θ phase)", "series": ["Vacancies, alone or with a guest, diffusing along the Σ5 (310)[001] symmetric tilt boundary of CuAl2 (θ phase), in which the moving element changes", "Diffusion of Ru in place of Cu, with one Cu vacancy, along grain boundaries of CuAl2 (θ phase), in which the boundary changes"], "method": "Plane-wave PAW r²SCAN, at a cutoff of 450 eV, with no spin–orbit coupling, zero-point energy, tunnelling or entropy. The periodic cell has 168 sites and one defect, 9.6 Å from its images. Its size is fixed, as are the atoms at its second boundary, 13.4 Å away. The perfect crystal's cell has 96 sites, and meshes that are about as dense. A learned potential proposed the defect's forms and the hops between them, some of several atoms at once, within about 4.5 Å of the boundary. An optimiser of ours then relaxed on r²SCAN's forces the forms that might be lowest, and the forms and saddles of the lowest routes, aiming at 0.03 eV/Å, on 4 k-points and with a Gaussian smearing of 0.25 eV. It passed by those of the host's hops that the potential, corrected by the case's DFT results, put about 0.3 eV or more under their route's top. Hops in which atoms pass from site to site in a ring round the cell, or that take an antisite about half its width from the rest of the defect, were left out. Each relaxed hop was traced from end to end, in steps that move no atom by more than about 1 Å, so a short one may have no points but its ends and its top. No frequencies were calculated. Each energy is a single point on 23 k-points, with a search for lower electronic states, extrapolated from a smearing of 0.15 eV. There the program solves a few k-points and interpolates to the rest, and the search's trials take a coarser mesh. The other methods are such single points on r²SCAN's deciding structures, on 23 k-points, scaled to their own volume of CuAl2: PBEsol (360 eV, lengths × 1.0011) and RPBE (360 eV, lengths × 1.0199). Lengths, charges and moments are r²SCAN's. A route is a chain of hops that carries Ru on without end, at least partly along the named direction, and its migration barrier is its highest point over that defect's lowest form. A guest and its vacancy or extra atom travel together, within about half the cell's width, so routes on which they part are left out. Of the host's atoms only Cu was sent from site to site, so forms and routes with antisites weren't sought, though any that turned up count. They could raise or lower the barrier. Each migration barrier counts from the lowest state in its own cell, so where the boundary binds the mover it can have a higher one than the crystal and still carry more.", "known_errors": "In random cases without a gap, a second search, twice as hard and on another potential, changed the easiest direction's value by 0.03 eV on average (2% of the mean value), and by over 0.1 eV in 4 of 32, and the other direction's by 0.02 eV on average (1% of the mean value), and by over 0.1 eV in 3 of 32. In tests, mostly of metals' grain boundaries, a new search in a cell of about twice the area changed the easiest direction's value by 0.15 eV on average (8% of the mean value), and by over 0.1 eV in 7 of 12, and the other direction's by 0.13 eV on average (6% of the mean value), and by over 0.1 eV in 3 of 11. One ordered boundary or interface at 0 K isn't a real one, which is more disordered and has many routes. ", "lab_check": "Too few measurements could be compared to pass or fail our migration barriers in conducting compounds. The mean error of r²SCAN was 1.56 eV for 3 loosely measured activation energies of guests in films of TiN (205% of their size, with all of ours too high). Such measurements disagree widely, and a film may have open gaps between its grains.", "clean_boundary": {"method": "r²SCAN", "crystal": "θ phase", "sigma": 5, "disorientation_deg": 36.87, "energy_J_m2": 0.273, "excess_volume_A": 0.07, "work_of_separation_J_m2": 2.49, "roomiest_hole_radius_A": 1.96, "roomiest_hole_radius_in_the_bulk_A": 1.85, "repeat_in_coincidence_cells": 1, "found_by": "A search of 829 trials on interatomic potentials, ranked by the learned PET-MAD, varied the grains' slide, the boundary's number of atoms and its repeat, at the crystal's composition. r²SCAN relaxed the lowest candidates, and this is the lowest of those that ended soundly, or the simplest that ties with it."}, "doubts": ["At the boundary a lone Cu vacancy's lowest route passes through antisites in r²SCAN. Those weren't sought systematically beside the guest, so the guest's barrier may be too high, and its values don't compare with that vacancy's.", "Some of these results are doubtful; see the notes after them."], "in_the_perfect_crystal": [{"defect": "Ru in place of Cu, with one Cu vacancy", "searched": {"PET-MAD": {"starts": 111, "forms": 49, "paths": 293}, "r²SCAN": {"forms": 14, "paths": 8, "further_tops_looked_at": 1}}, "forms": [{"form": "A", "Ru": {"neighbours_A": {"Cu": [2.49, 2.49], "Al": [2.53, 2.53, 2.53, 2.54, 2.54, 2.54, 2.54, 2.54]}, "next_atom_beyond_those_A": 4.26, "Voronoi_volume_A3": 12.1, "from_the_nearest_Cu_site_A": 0.0, "Bader_charge_e": -4.14, "moment_muB": -0.0}, "emptiest_Cu_site_before_it_was_emptied": {"neighbours_A": {"Cu": [2.4, 2.4], "Al": [2.56, 2.56, 2.56, 2.56, 2.56, 2.56, 2.56, 2.56]}, "next_atom_beyond_those_A": 4.24, "Voronoi_volume_A3": 12.1}, "nearest_atom_to_that_site_now_A": 2.34, "Ru_to_that_A": 6.0, "over_the_lowest_form_eV": {"r²SCAN": 0.0}}, {"form": "B", "Ru": {"neighbours_A": {"Cu": [2.49, 2.49], "Al": [2.53, 2.53, 2.53, 2.54, 2.54, 2.54, 2.54, 2.55]}, "next_atom_beyond_those_A": 4.26, "Voronoi_volume_A3": 12.1, "from_the_nearest_Cu_site_A": 0.0, "Bader_charge_e": -4.12, "moment_muB": -0.0}, "emptiest_Cu_site_before_it_was_emptied": {"neighbours_A": {"Cu": [2.4, 2.4], "Al": [2.56, 2.56, 2.56, 2.56, 2.56, 2.56, 2.56, 2.56]}, "next_atom_beyond_those_A": 4.24, "Voronoi_volume_A3": 12.1}, "nearest_atom_to_that_site_now_A": 2.32, "Ru_to_that_A": 7.68, "over_the_lowest_form_eV": {"r²SCAN": 0.04}}, {"form": "C", "Ru": {"neighbours_A": {"Al": [2.49, 2.49, 2.49, 2.49, 2.55, 2.55, 2.55, 2.55], "Cu": [2.54]}, "next_atom_beyond_those_A": 4.13, "Voronoi_volume_A3": 13.1, "from_the_nearest_Cu_site_A": 0.09, "Bader_charge_e": -4.3, "moment_muB": -0.0}, "emptiest_Cu_site_before_it_was_emptied": {"neighbours_A": {"Cu": [2.4, 2.4], "Al": [2.56, 2.56, 2.56, 2.56, 2.56, 2.56, 2.56, 2.56]}, "next_atom_beyond_those_A": 4.24, "Voronoi_volume_A3": 12.1}, "nearest_atom_to_that_site_now_A": 2.31, "Ru_to_that_A": 2.31, "over_the_lowest_form_eV": {"r²SCAN": 0.07}}, {"form": "D", "Ru": {"neighbours_A": {"Cu": [2.49, 2.5], "Al": [2.53, 2.53, 2.53, 2.53, 2.54, 2.54, 2.54, 2.56]}, "next_atom_beyond_those_A": 4.25, "Voronoi_volume_A3": 12.1, "from_the_nearest_Cu_site_A": 0.02, "Bader_charge_e": -4.11, "moment_muB": -0.0}, "emptiest_Cu_site_before_it_was_emptied": {"neighbours_A": {"Cu": [2.4, 2.4], "Al": [2.56, 2.56, 2.56, 2.56, 2.56, 2.56, 2.56, 2.56]}, "next_atom_beyond_those_A": 4.24, "Voronoi_volume_A3": 12.1}, "nearest_atom_to_that_site_now_A": 2.32, "Ru_to_that_A": 4.89, "over_the_lowest_form_eV": {"r²SCAN": 0.1}}, {"form": "E", "Ru": {"neighbours_A": {"Al": [2.47, 2.48, 2.49, 2.53, 2.54, 2.55, 2.56], "Cu": [2.56, 2.61]}, "next_atom_beyond_those_A": 3.89, "Voronoi_volume_A3": 13.4, "from_the_nearest_Cu_site_A": 0.17, "Bader_charge_e": -3.74, "moment_muB": 0.0}, "antisites": ["Al on Cu, 4.2 Å from the empty site", "Cu on Al, 2.6 Å from the empty site"], "element_of_the_empty_site": "Cu", "emptiest_Cu_site_before_it_was_emptied": {"neighbours_A": {"Cu": [2.4, 2.4], "Al": [2.56, 2.56, 2.56, 2.56, 2.56, 2.56, 2.56, 2.56]}, "next_atom_beyond_those_A": 4.24, "Voronoi_volume_A3": 12.1}, "nearest_atom_to_that_site_now_A": 0.05, "Ru_to_that_A": 4.82, "host_atoms_well_off_their_sites": 2, "over_the_lowest_form_eV": {"r²SCAN": 1.47}}], "main_hops": [{"hop": 1, "between_forms": ["C", "C"], "atoms_that_move_A": [["Ru", 2.22]], "Ru_at_the_top": {"neighbours_A": {"Al": [2.49, 2.49, 2.49, 2.49]}, "next_atom_beyond_those_A": 2.99, "Voronoi_volume_A3": 15.2, "Bader_charge_e": -3.01, "moment_muB": 0.0}, "top_over_its_two_ends_eV": {"r²SCAN": [1.02, 1.02]}, "top_over_the_lowest_form_eV": {"r²SCAN": 1.09}}, {"hop": 2, "between_forms": ["D", "E"], "atoms_that_move_A": [["Cu", 2.52], ["Al", 2.51]], "Cu_at_the_top": {"neighbours_A": {"Al": [2.4, 2.42, 2.62, 2.69, 2.7], "Ru": [2.52], "Cu": [2.7]}, "next_atom_beyond_those_A": 3.17, "Voronoi_volume_A3": 16.3, "moment_muB": 0.0}, "top_over_its_two_ends_eV": {"r²SCAN": [1.68, 0.31]}, "top_over_the_lowest_form_eV": {"r²SCAN": 1.79}}], "lowest_route_in_any_direction": {"hops_in_a_repeat": 22, "repeat_A": 4.8, "highest_hop": 2, "migration_barrier_eV": {"r²SCAN": 1.79, "PBEsol": 1.8, "RPBE": 1.54}}}], "at_the_boundary": [{"defect": "Ru in place of Cu, with one Cu vacancy", "searched": {"PET-MAD": {"starts": 486, "forms": 321, "paths": 587}, "r²SCAN": {"forms": 34, "paths": 17, "further_tops_looked_at": 16}}, "forms": [{"form": "A", "Ru": {"height_A": 1.82, "neighbours_A": {"Al": [2.41, 2.47, 2.53, 2.53, 2.54, 2.55, 2.61, 2.65, 2.76], "Cu": [2.63]}, "next_atom_beyond_those_A": 3.84, "Voronoi_volume_A3": 12.8, "from_the_nearest_Cu_site_A": 0.23, "Bader_charge_e": -4.73, "moment_muB": 0.0}, "antisites": ["Al on Cu, 2.4 Å from the empty site"], "element_of_the_empty_site": "Al", "emptiest_Cu_site_before_it_was_emptied": {"height_A": 1.99, "neighbours_A": {"Cu": [2.35, 2.45], "Al": [2.38, 2.52, 2.53, 2.54, 2.54, 2.56, 2.67, 2.83]}, "next_atom_beyond_those_A": 3.97, "Voronoi_volume_A3": 12.3}, "nearest_atom_to_that_site_now_A": 0.56, "Ru_to_that_A": 2.22, "host_atoms_well_off_their_sites": 1, "over_the_lowest_form_eV": {"r²SCAN": 0.0}}, {"form": "B", "Ru": {"height_A": 1.97, "neighbours_A": {"Al": [2.36, 2.47, 2.49, 2.49, 2.53, 2.55, 2.6, 2.62], "Cu": [2.48]}, "next_atom_beyond_those_A": 3.87, "Voronoi_volume_A3": 12.5, "from_the_nearest_Cu_site_A": 0.02, "Bader_charge_e": -4.52, "moment_muB": 0.0}, "emptiest_Cu_site_before_it_was_emptied": {"height_A": 1.99, "neighbours_A": {"Cu": [2.35, 2.45], "Al": [2.38, 2.52, 2.53, 2.54, 2.54, 2.56, 2.67, 2.83]}, "next_atom_beyond_those_A": 3.97, "Voronoi_volume_A3": 12.3}, "nearest_atom_to_that_site_now_A": 2.03, "Ru_to_that_A": 2.46, "over_the_lowest_form_eV": {"r²SCAN": 0.28}}, {"form": "C", "Ru": {"height_A": 1.97, "neighbours_A": {"Al": [2.35, 2.47, 2.49, 2.49, 2.53, 2.54, 2.6, 2.62], "Cu": [2.48]}, "next_atom_beyond_those_A": 3.87, "Voronoi_volume_A3": 12.5, "from_the_nearest_Cu_site_A": 0.03, "Bader_charge_e": -4.55, "moment_muB": 0.0}, "emptiest_Cu_site_before_it_was_emptied": {"height_A": 1.99, "neighbours_A": {"Cu": [2.35, 2.45], "Al": [2.38, 2.52, 2.53, 2.54, 2.54, 2.56, 2.67, 2.83]}, "next_atom_beyond_those_A": 3.97, "Voronoi_volume_A3": 12.3}, "nearest_atom_to_that_site_now_A": 2.03, "Ru_to_that_A": 2.44, "over_the_lowest_form_eV": {"r²SCAN": 0.28}}, {"form": "D", "Ru": {"height_A": 1.48, "neighbours_A": {"Al": [2.44, 2.46, 2.47, 2.56, 2.58, 2.59, 2.78, 2.78, 3.02], "Cu": [2.74, 2.94, 2.95]}, "next_atom_beyond_those_A": 3.87, "Voronoi_volume_A3": 13.3, "from_the_nearest_Cu_site_A": 2.7, "moment_muB": 0.0}, "emptiest_Cu_site_before_it_was_emptied": {"height_A": 0.0, "neighbours_A": {"Cu": [2.39, 2.41], "Al": [2.53, 2.53, 2.54, 2.57, 2.57, 2.6, 2.6, 2.63]}, "next_atom_beyond_those_A": 4.19, "Voronoi_volume_A3": 12.3}, "nearest_atom_to_that_site_now_A": 2.26, "Ru_to_that_A": 3.91, "host_atoms_well_off_their_sites": 2, "over_the_lowest_form_eV": {"r²SCAN": 0.56}}, {"form": "E", "Ru": {"height_A": 0.03, "neighbours_A": {"Al": [2.35, 2.38, 2.4, 2.49, 2.69, 2.71, 2.73, 2.77, 2.81]}, "next_atom_beyond_those_A": 3.12, "Voronoi_volume_A3": 13.7, "from_the_nearest_Cu_site_A": 2.25, "moment_muB": 0.0}, "emptiest_Cu_site_before_it_was_emptied": {"height_A": 0.0, "neighbours_A": {"Cu": [2.39, 2.41], "Al": [2.53, 2.53, 2.54, 2.57, 2.57, 2.6, 2.6, 2.63]}, "next_atom_beyond_those_A": 4.19, "Voronoi_volume_A3": 12.3}, "nearest_atom_to_that_site_now_A": 2.19, "Ru_to_that_A": 2.25, "host_atoms_well_off_their_sites": 1, "over_the_lowest_form_eV": {"r²SCAN": 2.19}}], "main_hops": [{"hop": 1, "between_forms": ["C", "B"], "atoms_that_move_A": [["Ru", 2.45]], "Ru_at_the_top": {"height_A": 2.46, "neighbours_A": {"Al": [2.37, 2.38, 2.44, 2.45, 2.7, 2.72, 2.8, 2.81]}, "next_atom_beyond_those_A": 3.15, "Voronoi_volume_A3": 14.3, "moment_muB": 0.0}, "top_over_its_two_ends_eV": {"r²SCAN": [1.48, 1.48]}, "top_over_the_lowest_form_eV": {"r²SCAN": 1.75}}, {"hop": 2, "between_forms": ["E", "D"], "atoms_that_move_A": [["Ru", 2.28], ["Al", 1.67], ["Al", 1.25], ["Al", 0.99], ["Al", 0.95], ["Al", 0.91], ["Al", 0.84]], "Ru_at_the_top": {"height_A": 0.19, "neighbours_A": {"Al": [2.34, 2.35, 2.41, 2.44, 2.61, 2.65, 2.74, 2.91]}, "next_atom_beyond_those_A": 3.47, "Voronoi_volume_A3": 14.5, "moment_muB": 0.0}, "top_over_its_two_ends_eV": {"r²SCAN": [0.4, 2.04]}, "top_over_the_lowest_form_eV": {"r²SCAN": 2.59}}], "lowest_route_along_[001]": {"hops_in_a_repeat": 13, "repeat_A": {"[001]": 4.8, "[1-30]": 0.0}, "highest_hop": 1, "migration_barrier_eV": {"r²SCAN": 1.75, "PBEsol": 1.68, "RPBE": 1.54}}, "lowest_route_along_[1-30]": {"hops_in_a_repeat": 22, "repeat_A": {"[001]": 2.4, "[1-30]": 9.49}, "highest_hop": 2, "migration_barrier_eV": {"r²SCAN": 2.59, "PBEsol": 2.68, "RPBE": 2.3}}}], "result": {"in the perfect crystal": {"migration_barrier_eV": {"r²SCAN": 1.79, "PBEsol": 1.8, "RPBE": 1.54}}, "along [001]": {"migration_barrier_eV": {"r²SCAN": 1.75, "PBEsol": 1.68, "RPBE": 1.54}}, "along [1-30]": {"migration_barrier_eV": {"r²SCAN": 2.59, "PBEsol": 2.68, "RPBE": 2.3}}, "segregation_energy_eV_negative_if_bound": {"r²SCAN": -0.5, "PBEsol": -0.43, "RPBE": -0.48}, "easiest_top_over_the_lowest_state_in_the_perfect_crystal_eV": {"r²SCAN": 1.25, "PBEsol": 1.25, "RPBE": 1.06}, "easiest_direction_less_the_perfect_crystal_eV": {"r²SCAN": -0.03, "PBEsol": -0.12, "RPBE": 0.0}, "agreement": "In PBEsol the migration barrier is lower along the boundary. In r²SCAN and RPBE the difference is within 0.05 eV of zero. They span 0.12 eV, or 100% of the largest.", "with_the_segregation_energy_counted": {"about": "That difference plus the segregation energy is the change in the activation energy of the flux that this defect carries, while it's dilute and in equilibrium with the perfect crystal. A strongly bound one soon fills its sites, and then gains less. Another defect may carry more.", "easiest_direction_less_the_perfect_crystal_eV": {"r²SCAN": -0.53, "PBEsol": -0.55, "RPBE": -0.48}, "agreement": "The methods agree on the sign. In r²SCAN, PBEsol and RPBE that flux has a lower activation energy along the boundary. They span 0.07 eV, or 13% of the largest."}, "log10_rates": {"about": "The common logarithm of (kT/h) exp(−E/kT), per second, with that migration barrier as E. The prefactor is assumed, and entropies and correlation are left out, so it may be off by a few powers of ten. It's for a defect that is already there.", "at_100_C": {"easiest direction": {"r²SCAN": -10.7, "PBEsol": -9.8, "RPBE": -7.9, "spread": 2.8}, "perfect crystal": {"r²SCAN": -11.3, "PBEsol": -11.4, "RPBE": -7.9, "spread": 3.5}}, "at_400_C": {"easiest direction": {"r²SCAN": 0.0, "PBEsol": 0.6, "RPBE": 1.6, "spread": 1.6}, "perfect crystal": {"r²SCAN": -0.3, "PBEsol": -0.3, "RPBE": 1.6, "spread": 1.9}}}}, "structures": {"of": "Ru in place of Cu, with one Cu vacancy, at the boundary, relaxed in r²SCAN", "cell_A": [[9.5995, 0.0, 0.0], [-2.3999, 9.4891, 0.0], [0.0, 0.0, 26.7024]], "boundary_at_z_A": 13.35, "symbols": "Al Al Al Al Al Al Al Al Al Al Al Al Al Al Al Al Cu Cu Cu Cu Cu Cu Cu Cu Cu Cu Cu Cu Al Al Al Al Al Al Al Al Al Al Al Al Al Al Al Al Al Al Al Al Al Al Al Al Al Al Al Al Al Al Al Al Al Al Al Al Al Al Al Al Al Al Al Al Al Al Al Al Al Al Al Al Al Al Al Al Al Al Al Al Al Al Al Al Al Al Al Al Al Al Al Al Al Al Al Al Al Al Al Al Al Al Al Al Al Al Al Al Al Al Al Al Al Al Al Al Cu Cu Cu Cu Cu Cu Cu Cu Cu Cu Cu Cu Cu Cu Cu Cu Cu Cu Cu Cu Cu Cu Cu Cu Cu Cu Cu Cu Cu Cu Cu Cu Cu Cu Cu Cu Cu Cu Cu Cu Cu Cu Ru", "lowest_form_A": [[4.8, 6.38, 0.0], [4.8, 3.39, 0.0], [2.4, 5.23, 0.0], [2.4, 8.3, 0.0], [4.8, 8.8, 1.51], [2.4, 2.55, 1.64], [2.4, 2.55, 25.06], [4.8, 8.8, 25.19], [9.6, 6.38, 0.0], [9.6, 3.39, 0.0], [7.2, 5.23, 0.0], [7.2, 8.3, 0.0], [9.6, 8.8, 1.51], [7.2, 2.55, 1.64], [7.2, 2.55, 25.06], [9.6, 8.8, 25.19], [1.2, 1.06, 0.0], [3.6, 1.06, 0.0], [5.97, 4.74, 1.99], [3.63, 4.74, 1.99], [3.63, 4.74, 24.72], [5.97, 4.74, 24.72], [6.0, 1.06, 0.0], [8.4, 1.06, 0.0], [10.77, 4.74, 1.99], [8.43, 4.74, 1.99], [8.43, 4.74, 24.72], [10.77, 4.74, 24.72], [4.8, 0.72, 2.25], [2.39, 6.95, 2.28], [4.79, 3.11, 3.52], [4.79, 6.29, 3.63], [2.38, 1.3, 4.08], [2.39, 4.49, 4.22], [2.37, 6.93, 5.4], [4.78, 0.59, 5.47], [4.75, 5.07, 6.02], [4.76, 8.26, 6.07], [2.36, 1.18, 7.3], [2.36, 4.39, 7.38], [2.35, 8.87, 7.89], [4.75, 2.56, 7.98], [4.68, 4.97, 9.26], [4.74, 8.15, 9.33], [2.34, 3.18, 9.8], [2.35, 6.31, 9.93], [4.73, 2.52, 11.07], [2.39, 8.77, 11.11], [4.72, 6.84, 11.75], [2.39, 0.67, 11.83], [2.47, 3.09, 13.6], [2.55, 6.18, 13.51], [4.96, 4.06, 13.38], [4.81, 1.18, 13.38], [2.41, 0.63, 14.88], [4.86, 6.95, 15.02], [2.42, 8.77, 15.6], [4.82, 2.56, 15.67], [2.43, 6.36, 16.83], [2.4, 3.2, 16.92], [4.81, 8.2, 17.43], [4.84, 5.0, 17.58], [4.81, 2.56, 18.73], [2.4, 8.9, 18.8], [2.42, 4.42, 19.32], [2.4, 1.21, 19.4], [4.81, 8.3, 20.64], [4.81, 5.09, 20.69], [4.81, 0.6, 21.23], [2.41, 6.95, 21.31], [2.41, 4.51, 22.48], [2.41, 1.32, 22.62], [4.81, 6.31, 23.08], [4.81, 3.12, 23.18], [2.4, 6.95, 24.43], [4.8, 0.73, 24.46], [9.6, 0.72, 2.25], [7.19, 6.95, 2.28], [9.59, 3.12, 3.53], [9.59, 6.3, 3.63], [7.18, 1.3, 4.08], [7.18, 4.49, 4.22], [7.16, 6.93, 5.39], [9.57, 0.59, 5.46], [9.57, 5.07, 6.01], [9.56, 8.27, 6.06], [7.15, 1.18, 7.29], [7.16, 4.4, 7.35], [7.14, 8.87, 7.88], [9.55, 2.53, 7.99], [9.52, 4.98, 9.15], [9.55, 8.17, 9.25], [7.16, 3.18, 9.72], [7.16, 6.35, 9.85], [9.44, 2.44, 11.08], [7.17, 8.74, 11.1], [9.49, 7.02, 11.69], [7.2, 0.73, 11.85], [7.66, 3.22, 13.36], [7.24, 6.09, 13.38], [10.66, 4.64, 11.88], [9.65, 1.13, 13.34], [7.23, 0.73, 14.86], [9.65, 6.88, 14.92], [7.19, 8.78, 15.6], [9.62, 2.55, 15.55], [7.24, 6.37, 16.85], [7.25, 3.21, 16.95], [9.61, 8.17, 17.38], [9.64, 5.01, 17.49], [9.61, 2.58, 18.71], [7.22, 8.91, 18.8], [7.21, 4.42, 19.35], [7.22, 1.21, 19.4], [9.61, 8.29, 20.64], [9.61, 5.09, 20.68], [9.61, 0.6, 21.23], [7.21, 6.94, 21.31], [7.21, 4.51, 22.48], [7.21, 1.31, 22.62], [9.61, 6.31, 23.08], [9.61, 3.12, 23.17], [7.21, 6.95, 24.43], [9.61, 0.73, 24.46], [5.98, 8.56, 3.8], [3.59, 8.55, 3.8], [1.17, 2.82, 5.75], [3.57, 2.82, 5.74], [3.55, 6.64, 7.65], [5.93, 6.62, 7.65], [3.55, 0.88, 9.55], [1.16, 0.93, 9.56], [6.01, 8.4, 13.33], [3.63, 8.49, 13.37], [1.25, 4.71, 15.2], [3.64, 4.76, 15.37], [1.21, 0.94, 17.13], [3.6, 0.93, 17.14], [6.02, 6.68, 19.08], [3.61, 6.67, 19.08], [3.61, 2.84, 20.96], [1.21, 2.84, 20.95], [3.61, 8.57, 22.91], [6.0, 8.57, 22.91], [10.78, 8.56, 3.8], [8.39, 8.56, 3.79], [5.97, 2.83, 5.75], [8.37, 2.82, 5.74], [8.34, 6.65, 7.62], [10.76, 6.62, 7.66], [8.34, 0.87, 9.54], [5.95, 0.93, 9.56], [8.39, 4.74, 11.4], [6.07, 4.72, 11.39], [10.82, 8.43, 13.34], [8.4, 8.42, 13.38], [6.08, 4.76, 15.36], [8.44, 4.73, 15.26], [6.02, 0.95, 17.14], [8.41, 0.95, 17.13], [10.81, 6.66, 19.05], [8.42, 6.66, 19.07], [8.41, 2.85, 20.96], [6.01, 2.84, 20.97], [8.41, 8.57, 22.9], [10.8, 8.56, 22.91], [3.44, 4.65, 11.54]], "top_of_the_easiest_route_A": [[4.8, 6.38, 0.0], [4.8, 3.39, 0.0], [2.4, 5.23, 0.0], [2.4, 8.3, 0.0], [4.8, 8.8, 1.51], [2.4, 2.55, 1.64], [2.4, 2.55, 25.06], [4.8, 8.8, 25.19], [9.6, 6.38, 0.0], [9.6, 3.39, 0.0], [7.2, 5.23, 0.0], [7.2, 8.3, 0.0], [9.6, 8.8, 1.51], [7.2, 2.55, 1.64], [7.2, 2.55, 25.06], [9.6, 8.8, 25.19], [1.2, 1.06, 0.0], [3.6, 1.06, 0.0], [5.97, 4.74, 1.99], [3.63, 4.74, 1.99], [3.63, 4.74, 24.72], [5.97, 4.74, 24.72], [6.0, 1.06, 0.0], [8.4, 1.06, 0.0], [10.77, 4.74, 1.99], [8.43, 4.74, 1.99], [8.43, 4.74, 24.72], [10.77, 4.74, 24.72], [4.81, 0.75, 2.25], [2.42, 6.96, 2.27], [4.79, 3.13, 3.55], [4.8, 6.3, 3.64], [2.41, 1.32, 4.08], [2.4, 4.5, 4.22], [2.42, 6.95, 5.36], [4.8, 0.6, 5.48], [4.79, 5.11, 6.04], [4.78, 8.27, 6.08], [2.46, 1.2, 7.33], [2.44, 4.42, 7.34], [2.43, 8.91, 7.94], [4.8, 2.67, 8.06], [4.78, 5.08, 9.4], [4.76, 8.11, 9.4], [2.1, 3.26, 9.75], [2.03, 6.18, 9.88], [4.79, 2.75, 10.98], [2.35, 8.67, 11.06], [4.77, 6.74, 11.76], [2.34, 0.68, 11.87], [2.38, 3.04, 13.62], [2.4, 6.15, 13.52], [4.77, 4.31, 13.25], [4.78, 1.19, 13.24], [2.39, 0.6, 14.92], [4.76, 6.92, 15.02], [2.38, 8.75, 15.59], [4.77, 2.49, 15.57], [2.37, 6.36, 16.86], [2.38, 3.16, 16.97], [4.78, 8.16, 17.44], [4.77, 4.97, 17.6], [4.78, 2.53, 18.74], [2.37, 8.87, 18.82], [2.39, 4.39, 19.35], [2.38, 1.18, 19.42], [4.79, 8.28, 20.66], [4.78, 5.06, 20.7], [4.79, 0.58, 21.23], [2.38, 6.92, 21.33], [2.4, 4.49, 22.49], [2.39, 1.3, 22.63], [4.8, 6.3, 23.08], [4.79, 3.11, 23.19], [2.4, 6.95, 24.43], [4.8, 0.72, 24.46], [9.59, 0.73, 2.24], [7.18, 6.96, 2.27], [9.6, 3.12, 3.52], [9.6, 6.36, 3.54], [7.18, 1.31, 4.07], [7.19, 4.49, 4.21], [7.16, 6.94, 5.36], [9.59, 0.59, 5.47], [9.59, 5.12, 5.85], [9.6, 8.33, 6.0], [7.11, 1.19, 7.34], [7.13, 4.4, 7.34], [7.15, 8.84, 7.9], [9.57, 2.23, 7.87], [9.6, 4.81, 8.52], [9.61, 8.2, 9.2], [7.47, 3.24, 9.76], [7.54, 6.17, 9.88], [9.59, 2.29, 11.25], [7.2, 8.63, 11.1], [9.58, 6.98, 11.78], [7.22, 0.69, 11.88], [7.16, 3.04, 13.61], [7.15, 6.13, 13.53], [9.57, 4.37, 13.24], [9.58, 1.09, 13.48], [7.17, 0.6, 14.91], [9.58, 6.91, 15.0], [7.16, 8.69, 15.65], [9.58, 2.54, 15.65], [7.17, 6.31, 16.89], [7.17, 3.16, 16.97], [9.57, 8.16, 17.44], [9.58, 4.97, 17.56], [9.58, 2.54, 18.74], [7.18, 8.87, 18.83], [7.18, 4.39, 19.36], [7.18, 1.18, 19.42], [9.59, 8.27, 20.66], [9.58, 5.07, 20.71], [9.6, 0.58, 21.24], [7.18, 6.92, 21.33], [7.2, 4.49, 22.49], [7.19, 1.3, 22.63], [9.6, 6.3, 23.09], [9.6, 3.12, 23.19], [7.19, 6.94, 24.43], [9.6, 0.72, 24.46], [5.99, 8.57, 3.8], [3.6, 8.57, 3.8], [1.2, 2.83, 5.73], [3.59, 2.84, 5.78], [3.58, 6.65, 7.71], [5.99, 6.62, 7.71], [3.59, 0.99, 9.61], [1.2, 0.86, 9.57], [3.06, 4.66, 11.54], [5.96, 8.38, 13.36], [3.58, 8.43, 13.33], [1.2, 4.72, 15.32], [3.57, 4.71, 15.36], [1.18, 0.9, 17.17], [3.57, 0.91, 17.16], [5.98, 6.64, 19.1], [3.58, 6.64, 19.09], [3.59, 2.82, 20.97], [1.19, 2.82, 20.97], [3.6, 8.56, 22.91], [5.99, 8.56, 22.92], [10.8, 8.59, 3.76], [8.4, 8.59, 3.77], [5.99, 2.84, 5.76], [8.38, 2.82, 5.72], [8.38, 6.7, 7.51], [10.8, 6.73, 7.52], [8.37, 0.82, 9.6], [5.98, 0.94, 9.63], [6.49, 4.65, 11.54], [10.79, 8.44, 13.36], [8.36, 8.39, 13.39], [5.97, 4.7, 15.36], [8.34, 4.7, 15.32], [5.98, 0.91, 17.15], [8.37, 0.9, 17.16], [10.78, 6.63, 19.09], [8.38, 6.63, 19.1], [8.39, 2.82, 20.97], [5.99, 2.82, 20.97], [8.4, 8.55, 22.92], [10.79, 8.56, 22.92], [-0.03, 4.7, 10.89]]}, "notes_on_the_results": {"doubts": ["For Ru in place of Cu, with one Cu vacancy, at the boundary: its lowest form has an atom on another element's site, and might come apart. Such forms weren't sought systematically, so other cells may have one that was missed. In r²SCAN, at the relaxations' settings, it lies 0.26 eV under the lowest relaxed form with none, from which its barriers would be that much lower. The relaxed hops of its routes don't pass that form, so its barriers assume equilibrium between the forms, and leaving it may take more.", "For Ru in place of Cu, with one Cu vacancy, at the boundary: its route along [001] passes a form with an atom on another element's site, and such routes weren't sought systematically.", "For Ru in place of Cu, with one Cu vacancy, at the boundary: its highest hop along [1-30] moves 7 atoms at once, by 8.9 Å in all, in a cell only 9.6 Å wide, so its barrier may depend on that width.", "For Ru in place of Cu, with one Cu vacancy, in the perfect crystal: its route in any direction passes a form with an atom on another element's site, and such routes weren't sought systematically."]}, "run_times": ["search for forms and paths on the learned potential PET-MAD, 2 runs (95 to 167 atoms): 22 to 9,648 s each on 16 vCPUs (Intel Xeon).", "r²SCAN relaxations of forms, paths and saddles in the DFT code, 30 runs (95 to 167 atoms): 10 to 197 s each on one H100.", "force constants on the learned potential PET-MAD, from which DFT's optimiser starts, 26 runs (95 to 167 atoms): 22 to 259 s each on 8 vCPUs (AMD EPYC, Intel Xeon).", "search for forms and paths on the learned potential PET-MAD, 18 runs (95 to 167 atoms): 2 to 1,472 s each on 8 vCPUs (AMD EPYC, Intel Xeon).", "r²SCAN single point, with a search for lower electronic states, in the DFT code, 15 runs (95 to 168 atoms): 18 to 38 s each on one H100.", "PBEsol stresses of the perfect crystal, for its lattice, in the DFT code (6 atoms): 51 s on 16 vCPUs (AMD EPYC).", "PBEsol single point, with a search for lower electronic states, in the DFT code, 7 runs (95 to 168 atoms): 14 to 32 s each on one H100.", "RPBE stresses of the perfect crystal, for its lattice, in the DFT code (6 atoms): 49 s on 16 vCPUs (AMD EPYC).", "RPBE single point, with a search for lower electronic states, in the DFT code, 7 runs (95 to 168 atoms): 14 to 30 s each on one H100.", "r²SCAN relaxations of forms, paths and saddles in the DFT code, 12 runs (95 atoms): 246 to 1,938 s each on 8 vCPUs (AMD EPYC 9755, Intel Xeon, Intel Xeon 6975P-C).", "r²SCAN single point, with a search for lower electronic states, in the DFT code (96 atoms): 247 s on 8 vCPUs (AMD EPYC).", "PBEsol single point, with a search for lower electronic states, in the DFT code (96 atoms): 120 s on 8 vCPUs (AMD EPYC).", "RPBE single point, with a search for lower electronic states, in the DFT code (96 atoms): 129 s on 8 vCPUs (AMD EPYC)."]}